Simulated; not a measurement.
{"formula": "Li5MoO5", "space_group": "C2/m", "property": "a calculation that gave no result", "of": {"calculation": "magnetocrystalline anisotropy", "settings": {"functional": "r2SCAN", "self-consistent": false}}, "method": {"name": "magnetocrystalline anisotropy, for the crystal as relaxed in r²SCAN+U (U = 2.7 eV on Mo)", "program": "dft"}, "notes": ["The remaining notes are on the crystal's structure and ground state.", "The gap in r²SCAN+U may be too narrow, but a U on Mo or W can also open a gap in a crystal that is really a metal.", "r²SCAN+U can choose the wrong magnetic order, or give one to a crystal that really has none.", "A U can give moments to a compound with one d electron that really has none, as it does the metal SrVO₃, and VO₂, whose ions really pair."], "caution": "The crystal's structure or ground state is in some doubt; see the notes after the results.", "structure": {"cell": {"a": 9.67, "b": 4.002, "c": 5.769, "beta": 110.9}, "sites": [["Li", "2a", 0, 0, 0], ["Li", "4i", 0.2892, 0, 0.1659], ["Li", "4i", 0.3148, 0, 0.6341], ["Mo", "2c", 0, 0, 0.5], ["O", "2d", 0, 0.5, 0.5], ["O", "4i", 0.1455, 0, 0.3217], ["O", "4i", 0.1575, 0, 0.8127]], "relaxed_in": "r²SCAN+U (U = 2.7 eV on Mo)", "starting_structure": "a calculated one from the Alexandria database"}, "ground_state": {"method": "r²SCAN+U", "program": "dft", "energy_above_hull_meV_per_atom": 7, "magnetic_order": "antiferromagnetic"}, "notes_on_the_results": {"notes": ["The anisotropy is not settled, since second variation couldn't be solved, and self-consistent runs alone aren't made for an order of so low a symmetry. The finest k-mesh has 80 points, with a smearing of 0.05 eV.", "The remaining notes are on the crystal's structure and ground state.", "Against the structure on which the magnetic orders were first compared, the lowest one's relaxation strains the crystal by up to 2.1% and shifts atoms by up to 0.06 Å."]}, "run_times": {"this_calculation": ["r²SCAN single point with force-theorem magnetic anisotropy, stopped by an error (22 atoms, 60 k-points, spin-polarised): 16 s on 16 vCPUs (AMD EPYC).", "r²SCAN single point, 2 runs (22 atoms, spin-polarised): 18 s (60 k-points) and 21 s (80 k-points) on 16 vCPUs (Intel Xeon).", "pymatgen, Ewald sums of magnetic dipoles: 1 s on 4 vCPUs (AMD EPYC).", "Together these used 15 vCPU-minutes."]}}